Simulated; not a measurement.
{"formula": "U2Ir3Si5", "space_group": "Ibam", "property": "relaxed structure and formation energy", "method": {"name": "r²SCAN", "program": "dft", "known_error": "On compounds of Pa to Cm in our tests, with or without rVV10, it missed over 50 measured formation enthalpies by 0.07 to 0.08 eV per atom and 147 volumes by 2.2% on average."}, "notes": ["A learned potential took the relaxation's first steps, and DFT finished it. No distortion of lower symmetry was looked for, except any that an order of spins or orbitals brings, so the crystal may be unstable against one.", "The values with spin–orbit coupling rest on a further run, with no atom moved and the spins started along c. All the others leave it out. With Pa to Cm we haven't tested the coupling's effect on the formation energy, which can differ much between functionals.", "The hull is built from a list of measured and predicted phases of these elements, in the same method. Most of those were relaxed by a learned potential and then loosely by DFT, which in a few left the potential's cell as it was.", "In our tests the cohesive energies of 22 transition metals missed by 0.4 eV per atom on average, and a compound carries its elements' errors in proportion.", "In our tests the cohesive energies of Th to Cm missed by up to 1 eV per atom.", "The states at the Fermi level are averaged over about 0.1 eV.", "A label such as Ir1 counts that element's sites, in the structure's order.", "The formation energy is relative to α-U, fcc Ir and diamond Si.", "Our list of phases has no other structure of this formula, so none was compared.", "A partly filled 5f shell has several states in r²SCAN, and a calculation can end in one that is up to 0.1 eV per atom above the lowest, with another gap and another ranking of the magnetic orders. In our tests, r²SCAN's volumes for metals with moments on uranium ran from 4% too small to 7% too large.", "The moments on uranium are the spins alone, without the orbital moment, which opposes the spin and is usually as large or larger. The real moments on uranium, and their order, may be quite different, and in many such metals they vanish.", "Uranium has no stable isotope, so this crystal is radioactive.", "DFT can miss strong correlation in the 5f bands of uranium, so the real states at the Fermi level may be quite different.", "r²SCAN can give a metal moments that are too large, or that the real one lacks, and can choose the wrong order."], "caution": "Some of these results are doubtful; see the notes after them.", "values": {"formation_energy_eV_per_atom": -0.859, "energy_above_hull_meV_per_atom": 0, "cohesive_energy_eV_per_atom": 6.42, "band_gap_eV": 0.0, "states_at_fermi_level_per_eV_per_atom": 0.53, "unenhanced_sommerfeld_coefficient_mJ_per_K2_per_mol_of_atoms": 1.24, "density_g_per_cm3": 11.81, "volume_Å3_per_atom": 16.78, "magnetic_order": "antiferromagnetic", "kind_of_order_is_decided_in_this_method": true, "net_moment_μB_per_formula_unit": 0.0, "formation_energy_with_spin_orbit_eV_per_atom": -0.859, "band_gap_with_spin_orbit_eV": 0.0, "states_at_fermi_level_with_spin_orbit_per_eV_per_atom": 0.64, "dimensions_of_bonding": 3, "is_polar": false, "nearest_neighbours_Å": {"Ir–Si": 2.34, "U–Si": 2.98}, "neighbours": {"U": "10 Si at 2.98 to 3.27 Å and 7 Ir at 3.04 to 3.44 Å", "Ir1": "6 Si (4 at 2.45 and 2 at 2.59 Å), 2 Ir at 2.96 Å and 4 U at 3.44 Å", "Ir2": "5 Si (1 at 2.34, 2 at 2.41 and 2 at 2.46 Å) and 5 U at 3.04 to 3.38 Å", "Si1": "4 Ir at 2.46 Å, 2 Si at 2.96 Å and 4 U at 3.09 Å", "Si2": "3 Ir (2 at 2.41 and 1 at 2.59 Å), 2 Si at 2.53 Å and 4 U (2 at 3.14 and 2 at 3.27 Å) [3 more Si at 2.96 to 3.12 Å]", "Si3": "3 Ir (1 at 2.34 and 2 at 2.45 Å), 2 Si at 2.53 Å and 4 U (1 at 2.98, 1 at 3.07 and 2 at 3.21 Å)"}, "lowest_mixture_of_other_formulas": [{"formula": "UIrSi3", "space_group": "I4mm", "share_of_atoms": 0.5, "formation_energy_eV_per_atom": -0.687, "structure_is_from": "the Materials Project"}, {"formula": "UIr2Si2", "space_group": "I4/mmm", "share_of_atoms": 0.5, "formation_energy_eV_per_atom": -0.976, "structure_is_from": "the Materials Project"}], "energy_above_that_mixture_meV_per_atom": -28}, "structure": {"cell": {"a": 9.923, "b": 11.421, "c": 5.923}, "sites": [["U", "8j", 0.2264, 0.3678, 0], ["Ir", "4a", 0, 0, 0.25], ["Ir", "8j", 0.1139, 0.6403, 0], ["Si", "4b", 0.5, 0, 0.25], ["Si", "8g", 0, 0.2265, 0.25], ["Si", "8j", 0.1532, 0.1065, 0]], "relaxed_in": "r²SCAN", "before_relaxation": {"source": "a calculated one from the Open Quantum Materials Database", "space_group": "Ibam", "cell": {"a": 10.046, "b": 11.329, "c": 5.87}, "sites": [["U", "8j", 0.2296, 0.3686, 0], ["Ir", "4a", 0, 0, 0.25], ["Ir", "8j", 0.1159, 0.6394, 0], ["Si", "4b", 0.5, 0, 0.25], ["Si", "8g", 0, 0.227, 0.25], ["Si", "8j", 0.1527, 0.1086, 0]]}}, "notes_on_the_results": {"notes": ["The relaxed crystal is itself among the listed phases, one built by analogy with a form of U₂Co₃Si₅.", "Against the structure on which the magnetic orders were first compared, the lowest one's relaxation strains the crystal by up to 1.3% and shifts atoms by up to 0.06 Å."]}, "run_times": {"relaxation_and_ground_state": ["r²SCAN single point, 2 runs (20 atoms): 58 s (144 k-points, light settings) and 2.1 min (32 k-points, spin-polarised) on 4 vCPUs (AMD EPYC).", "r²SCAN single point, 14 runs (spin-polarised): from 48 s (20 atoms, 144 k-points, light settings) to 16 min (20 atoms, 288 k-points) on 16 vCPUs (AMD EPYC), summing to 55 min.", "r²SCAN relaxation, 4 runs (144 k-points, spin-polarised): from 4.5 min (20 atoms, 7 steps) to 14 min (40 atoms, 4 steps) on 16 vCPUs (AMD EPYC), summing to 43 min.", "r²SCAN single point with band energies (20 atoms, 288 k-points, bands at 139 k-points, spin-polarised): 17 min on 16 vCPUs (AMD EPYC).", "r²SCAN single point with density of states (20 atoms, 75 k-points, 600-point k-mesh for the density of states, spin-polarised): 4.7 min on 16 vCPUs (AMD EPYC).", "r²SCAN+SOC single point with density of states (20 atoms, 75 k-points, 600-point k-mesh for the density of states): 30 min on 16 vCPUs (AMD EPYC).", "Together these used 40 vCPU-hours."]}}